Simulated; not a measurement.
{"fragment": "NH3", "formula": "H3N", "covered_by": "O*, 8 in the cell, or 7.8 a nm²", "face": "Ir(111)", "about": "Part of a network of reactions for the thermal atomic layer deposition of Ir on itself. The slab was cut from the crystal at rev-vdW-DF2's lattice (a = 3.859 Å), and is 11.1 Å thick, with its lowest 67% of atoms held. In rev-vdW-DF2's tests of this slab with Cl, CO and an adatom, a finer k-mesh than the energies' moved an energy of adsorption by up to 0.02 eV (1.0%), a wider cell (where the site was the same) by 0.05 eV (2.3%), and more held layers by 0.06 eV (2.9%), where the percentages are of those energies' mean size.", "method": "Plane-wave PAW DFT in our DFT code. rev-vdW-DF2 made the structures and vibrations, from starts that learned potentials proposed, and r²SCAN+rVV10, optB88-vdW and RPBE are single points on those structures. optB88-vdW is close kin to rev-vdW-DF2, so their agreement shows little. RPBE has no dispersion, so it binds large fragments too weakly, to the slab and to each other. A star marks what is adsorbed. Energies are electronic, with no zero-point energy unless they say so. PET-MAD ran with D3 dispersion. The slab is Ir96, with its lowest 64 atoms held, in a cell of 1.03 nm² by 27.5 Å, with a dipole correction. Its k-mesh is 2×2 shifted for structures and 3×3 shifted for energies, which are extrapolated from a Gaussian smearing of 0.2 eV. Each energy had a search for lower electronic states. rev-vdW-DF2's also tested for a magnet, and the other methods have spin only where it found one. In a bond or a structure the slab's atoms are marked (s) and the layer's (l), and z is from the slab's highest atom under the layer alone. Atoms count as bonded within 1.22 times the sum of their covalent radii plus 0.1 Å, and hollows of different stacking aren't told apart. Wavenumbers are with the slab held still, so by the reduced mass the stretch of a bond to one of its atoms is too low, by up to about half where that atom is much the lighter. The layer is held still too, so the stretch of a heavy atom's bond to one of its light atoms can be several times too low. The layer's copies are spectators, and whatever the equation names is added to them. Every structure has that same count, which stay whole on the slab but are arranged anew, and its energy is taken against the layer alone, as its own search arranged it, which needn't be the lowest way. What is added can squeeze the spectators into the rest of a small cell, which can cost more than on a wide face at this coverage. Only a metal atom that is added, bare or in a complex, may bond to spectators, and not if one of its ligands is their like. Any other bond to one counts as another species, and so as another step. Whether such a layer would form, or last at a process's temperature, isn't tested here.", "the_layer_alone_in_rev-vdW-DF2": {"copies_by_their_bonds": {"O to 3 Ir": 8}}, "known_errors": ["Against 9 binding energies of H, O and small molecules on Ru, Rh and Ir, derived from measurements, the mean absolute error was 0.33 eV (29% of the mean size) in rev-vdW-DF2, 0.49 (43%) in r²SCAN+rVV10, 0.33 (29%) in optB88-vdW and 0.29 (25%) in RPBE. In rev-vdW-DF2, all of them were too strong. RPBE's error is mostly that of NH₃ and two alkanes, which it binds too weakly or not at all. In rev-vdW-DF2, 7 differences between them of over 0.2 eV (0.61 on average) were 25% off, and 100% had the right sign. So rev-vdW-DF2 missed our pass mark (0.2 eV and 25%, with differences under 50% off and 85% right in sign). Trends between faces are barely tested. No measured case had a halogen, a precursor or a large ligand, or was on Mo or a compound.", "That check is of clean faces. Among spectators only two values were checked, water's binding among O on Ru and CO's barrier to burning among O on Rh (with 0.44 of a layer, against the measured 0.5), and the mean absolute error was 0.18 eV (20% of the mean size) in rev-vdW-DF2, 0.33 (37%) in r²SCAN+rVV10, 0.18 (21%) in optB88-vdW and 0.27 (30%) in RPBE. These are too few for a pass.", "A lower arrangement may exist. A fragment that is no step's reactant has seldom had such a start.", "Of 161 random states and tops on covered faces, a search twice as long from another seed found one lower by over 0.1 eV for 29 (18%), by 1.12 eV at most, and only a higher one for 25. It found one for 1 of the 2 that had none.", "In 14 random cases with no spin in the narrower cells, VASP's r²SCAN+rVV10 gave the saddles' heights over their two ends within 0.008 eV of this program's on average (1.0% of their mean size), and 0.04 eV at worst."], "search": "The learned potential PET-MAD relaxed 56 starts, and then 32 changes to the lowest. Another learned potential relaxed the lowest again. DFT relaxed 3 of the proposed structures.", "reaction": "NH3(g) → NH3*", "its_energy_eV": {"covered": {"rev-vdW-DF2": -1.22, "r²SCAN+rVV10": -1.42, "optB88-vdW": -1.19, "RPBE": -0.59, "range": "0.83 eV, 75% of their mean size (0.23 eV without RPBE)", "signs": "agree"}, "clean": {"rev-vdW-DF2": -1.3, "r²SCAN+rVV10": -1.48, "optB88-vdW": -1.28, "RPBE": -0.74}}, "rise_from_the_clean_face_eV": {"rev-vdW-DF2": 0.09, "r²SCAN+rVV10": 0.06, "optB88-vdW": 0.08, "RPBE": 0.15, "range": "0.09 eV, of values near zero (0.03 eV without RPBE)", "signs": "agree"}, "in_rev-vdW-DF2": {"bonded": "N to 1 Ir", "bonded_on_the_clean_face": "N to 1 Ir", "bonds_to_the_slab_Å": {"N1–Ir(s)": [2.15]}, "own_bonds_Å": {"N1–H2": 1.03, "N1–H3": 1.03, "N1–H4": 1.03}, "bader_charge_e": 0.27, "bader_charges_e": {"N1": -0.98, "H2": 0.41, "H3": 0.42, "H4": 0.42}, "work_function_eV": {"the_layer_alone": 6.22, "with_it": 5.3}, "wavenumbers_cm-1": "151 152 200 395 744 748 1232 1586 1591 3293 3396 3406", "to_the_nearest_spectators_Å": ["H4–O(l) 2.35", "H3–O(l) 2.43", "H2–O(l) 2.55"], "structure_Å": "N1 0.00 0.00 2.10; H2 0.84 0.47 2.47; H3 -0.84 0.48 2.45; H4 -0.01 -0.97 2.44; Ir(s) 0.02 0.04 -0.05; O(l) 0.01 -3.02 1.29; O(l) -2.61 1.62 1.25; O(l) 2.75 1.62 1.24"}, "run_times": ["a search for a fragment's layers with the learned potential PET-MAD (114 atoms): 1,346 s on 16 vCPUs (AMD EPYC).", "anneals by molecular dynamics, and relaxations with a learned potential, and not DFT (104 atoms): 141 s on one shared H100.", "relaxations with a learned potential, and not DFT, 2 runs (104 to 108 atoms): 1 s each on one shared H100.", "rev-vdW-DF2 relaxation of a slab in our DFT code, 7 runs (104 to 108 atoms): 69 to 158 s each on 16 vCPUs (AMD EPYC, Intel Xeon).", "rev-vdW-DF2 single point on a slab in our DFT code, with a search for lower electronic states, 3 runs (104 to 108 atoms): 40 to 1,528 s each on 16 vCPUs (AMD EPYC, Intel Xeon).", "a search for a fragment's poses with the learned potential PET-MAD (100 atoms): 77 s on 16 vCPUs (AMD EPYC).", "a search for a fragment's poses among spectators with the learned potential PET-MAD (108 atoms): 208 s on 16 vCPUs (AMD EPYC).", "r²SCAN+rVV10 single point on a slab in our DFT code, with a search for lower electronic states, 2 runs (104 to 108 atoms): 213 to 284 s each on 16 vCPUs (AMD EPYC).", "optB88-vdW single point on a slab in our DFT code, with a search for lower electronic states, 2 runs (104 to 108 atoms): 60 to 92 s each on 16 vCPUs (AMD EPYC).", "RPBE single point on a slab in our DFT code, with a search for lower electronic states, 2 runs (104 to 108 atoms): 47 to 117 s each on 16 vCPUs (AMD EPYC, Intel Xeon).", "rev-vdW-DF2 force constants of an adsorbate by finite differences in our DFT code (108 atoms): 1,142 s on 16 vCPUs (Intel Xeon)."]}